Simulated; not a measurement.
{"formula": "CaIrIn4", "space_group": "Pmma", "property": "electric field gradients and quadrupole couplings", "method": {"name": "r²SCAN", "program": "dft", "known_error": "These runs use's own PAW data, which differ from the ground state's."}, "notes": ["The gradients are for atoms at rest. Vzz is the tensor's principal value of largest size. A coupling is the size of eQVzz/h, for the isotope's tabulated quadrupole moment Q (Stone, IAEA, INDC(NDS)-0833, 2021). A site's number counts its element's sites in the structure's order.", "Spin–orbit coupling is left out, which can move the gradients at and beside Ir and In. In our tests it moved some heavy elements' by next to nothing, and Bi's in Bi₂Se₃ by over half."], "caution": "Some of these results are doubtful; see the notes after them.", "values": {"sites": {"Ca": {"Vzz_1e21_V_per_m2": -2.77, "asymmetry": 0.64, "isotope": "43Ca", "quadrupole_coupling_size_MHz": 2.73, "highest_NQR_line_MHz": 0.56}, "Ir": {"Vzz_1e21_V_per_m2": -1.21, "asymmetry": 0.43, "Vzz_axis": "along a", "isotope": "191Ir", "quadrupole_coupling_size_MHz": 23.9, "highest_NQR_line_MHz": 12.3}, "In1": {"Vzz_1e21_V_per_m2": -29.2, "asymmetry": 0.21, "isotope": "115In", "quadrupole_coupling_size_MHz": 544, "highest_NQR_line_MHz": 90.4}, "In2": {"Vzz_1e21_V_per_m2": 5.95, "asymmetry": 0.26, "isotope": "115In", "quadrupole_coupling_size_MHz": 111, "highest_NQR_line_MHz": 18.4}, "In3": {"Vzz_1e21_V_per_m2": 10.4, "asymmetry": 0.31, "isotope": "115In", "quadrupole_coupling_size_MHz": 194, "highest_NQR_line_MHz": 32.1}}}, "structure": {"cell": {"a": 8.701, "b": 4.266, "c": 7.492}, "sites": [["Ca", "2e", 0.25, 0, 0.4016], ["Ir", "2e", 0.25, 0, 0.8058], ["In", "2a", 0, 0, 0], ["In", "2f", 0.25, 0.5, 0.0669], ["In", "4j", 0.0652, 0.5, 0.6855]], "relaxed_in": "r²SCAN", "starting_structure": "a calculated one from the Materials Project"}, "ground_state": {"method": "r²SCAN", "program": "dft", "energy_above_hull_meV_per_atom": 0, "magnetic_order": "none"}, "notes_on_the_results": {"notes": ["At Ir, a coarser mesh of k-points changes the gradient by 8%.", "By Löwdin's projections in the DFT code, Ir's d orbitals hold 8.22 electrons, and dxy + dx²−y² − (dxz + dyz)/2 − dz² is +0.08, with z along the axis of Vzz. These counts move charge from anions to cations, so they compare only between sites with like neighbours, and to about 0.03 electron. A positive imbalance makes Vzz more positive, but uneven p orbitals, which aren't counted, often outweigh it.", "The gradient at Ir is less sure than the known error says.", "At Ca, In1, In2 and In3, a coarser mesh of k-points may change the gradient by up to a quarter, or by 0.04 × 10²¹ V/m² where it is small."]}, "run_times": {"this_property": ["r²SCAN single point with electric field gradients (12 atoms, 660 k-points): 64 s on 4 vCPUs (Intel Xeon).", "r²SCAN single point with electric field gradients on a coarser k-mesh as a check (12 atoms, 320 k-points): 43 s on 4 vCPUs (Intel Xeon).", "r²SCAN single point (12 atoms, 320 k-points): 13 s on 16 vCPUs (AMD EPYC).", "Together these used 11 vCPU-minutes."]}}